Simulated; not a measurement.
{"formula": "LiTlTe2", "space_group": "I-42d", "property": "relaxed structure and formation energy", "method": {"name": "r²SCAN+rVV10", "program": "dft"}, "notes": ["A learned potential took the relaxation's first steps, and DFT finished it. No distortion of lower symmetry was looked for, except any that an order of spins or orbitals brings, so the crystal may be unstable against one.", "The values with spin–orbit coupling rest on a further run, with no atom moved. All the others leave it out.", "The hull is built from a list of measured and predicted phases of these elements, in the same method. Most of those were relaxed by a learned potential and then loosely by DFT, which in a few left the potential's cell as it was.", "Without spin–orbit coupling, which lowers free atoms of Tl, Pb, Bi and Po, the cohesive energy is too high.", "The formation energy is relative to bcc Li, hcp Tl and trigonal Te.", "Our list of phases has no other structure of this formula, so none was compared.", "Without spin–orbit coupling, a narrow gap in r²SCAN+rVV10 of a compound of Sb, Te, Hg or Tl can be too wide as well as too narrow.", "With spin–orbit coupling a gap in r²SCAN+rVV10 is usually too narrow, so it needn't be nearer the real one than the gap without."], "structure": {"cell": {"a": 6.455, "c": 12.908}, "sites": [["Li", "4a", 0, 0, 0], ["Tl", "4b", 0, 0, 0.5], ["Te", "8d", 0.2325, 0.25, 0.125]], "relaxed_in": "r²SCAN+rVV10", "before_relaxation": {"source": "a calculated one from the Alexandria database", "space_group": "I-42d", "cell": {"a": 6.535, "c": 13.155}, "sites": [["Li", "4a", 0, 0, 0], ["Tl", "4b", 0, 0, 0.5], ["Te", "8d", 0.2313, 0.25, 0.125]]}}, "values": {"formation_energy_eV_per_atom": -0.515, "energy_above_hull_meV_per_atom": 67, "cohesive_energy_eV_per_atom": 2.76, "band_gap_eV": 1.05, "gap_is_direct": true, "least_direct_gap_eV": 1.05, "density_g_per_cm3": 5.76, "volume_Å3_per_atom": 33.62, "magnetic_order": "none", "formation_energy_with_spin_orbit_eV_per_atom": -0.515, "band_gap_with_spin_orbit_eV": 0.79, "least_direct_gap_with_spin_orbit_eV": 0.79, "dimensions_of_bonding": 3, "is_polar": false, "nearest_neighbours_Å": {"Li–Te": 2.73, "Tl–Te": 2.86}, "neighbours": {"Li": "4 Te at 2.73 Å [LiTe₄ tetrahedron]", "Tl": "4 Te at 2.86 Å [TlTe₄ tetrahedron]", "Te": "2 Li at 2.73 Å and 2 Tl at 2.86 Å"}, "lowest_mixture_of_other_formulas": [{"formula": "Tl2Te3", "space_group": "C2/c", "share_of_atoms": 0.625, "formation_energy_eV_per_atom": -0.224, "structure_is_from": "the Materials Project"}, {"formula": "Li2Te", "space_group": "Fm-3m", "share_of_atoms": 0.375, "formation_energy_eV_per_atom": -1.178, "structure_is_from": "the Materials Project"}], "energy_above_that_mixture_meV_per_atom": 67}, "notes_on_the_results": {"notes": ["Through its 4 Te, Li shares corners with 4 Li (Li–Te–Li 113°) and 8 Tl. Through its 4 Te, Tl shares corners with 8 Li and 4 Tl (Tl–Te–Tl 106°).", "The relaxed crystal is itself among the listed phases, one built by analogy with a form of LiInTe₂.", "No moments survive from a start with parallel spins.", "The band gap is direct, at Γ."], "on_the_method": {"known_error": "On compounds with a large volume per atom in our tests, it missed measured formation enthalpies by 0.06 eV per atom and volumes by 1.7% on average. Its competing phases and elements may have used any of our builds. Put on one zero, their energies agreed within 0.13 meV per atom in nine of ten, but about one magnetic run in fifty ended in another state."}}, "run_times": {"relaxation_and_ground_state": ["The learned potential PET-MAD, first guess at the structure, which DFT may not use (8 atoms): 11 s on 4 vCPUs (AMD EPYC).", "r²SCAN+rVV10 single point, 3 runs (8 atoms): from 7 s (3×3×3 k-mesh) to 15 s (147 k-points) on 4 vCPUs (Intel Xeon), summing to 35 s.", "r²SCAN+rVV10 relaxation (8 atoms, 75 k-points, 5 steps): 14 s on 4 vCPUs (Intel Xeon).", "r²SCAN+rVV10 single point with band energies, 2 runs (8 atoms, 32 k-points): 11 s (bands at 3 k-points) and 33 s (bands at 39 k-points) on 4 vCPUs (Intel Xeon).", "r²SCAN+rVV10+SOC single point with band energies, 2 runs (8 atoms, 3×3×3 k-mesh): 4 s (with a search for the band edges over many further k-points) and 12 s (bands at 8 k-points) on 16 vCPUs.", "Together these used 11 vCPU-minutes."]}}